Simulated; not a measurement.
{"formula": "LiSrHoSe3", "space_group": "C2/m", "property": "orbital make-up of the electronic states", "method": {"name": "r²SCAN+rVV10, with Löwdin's projections of the states", "program": "our DFT code", "known_error": "In our tests on 61 crystals, our DFT code and VASP agreed within 0.05 eV on a centre and 1 point on a share nine times in ten, but another choice of orbitals often changes a share by 10 to 60% of itself, and typically moves a centre by 0.1 eV, or by 0.3 for an early metal's d and 0.7 for a metal's p."}, "notes": ["Our DFT code projects the states on free atoms' orbitals, made orthogonal by Löwdin's method, and our own script averages over energy, so counts and shares are approximate.", "A shell's centre is the mean energy of the middle 80% of its filled states, over all its element's atoms, and its marks are the means around their 10% and 90% points. Its count includes its share of the bonds, so a formally empty shell has one too.", "Energies are from the valence-band top, and states are counted down to −17 eV. A shell may have gaps between its marks, so its centre is a mean and needn't be a level. Weight in a distant band can pull a mark far out, and the centre too.", "The shares of the highest filled and the lowest empty state are means over any states that are degenerate with them. Those within 0.3 eV can differ, since a flatter band nearby can outweigh that state.", "The rest of the states lies in shells that aren't named, such as most elements' outer s, or in no orbital, as between the atoms. Most metals' empty p shells aren't projected on, so their neighbours' counts and shares take in part of that weight.", "The empty d shell of Sr is projected on for the shares, and not for the counts.", "The d shells of Sr and Ho are wide enough to take in part of the neighbours' states, so their weight in the filled states can be too high.", "These states are calculated without spin–orbit coupling, which would split Se 4p.", "The remaining notes are on the crystal's structure and ground state.", "Ho is calculated as trivalent, with its 4f electrons held in the core, so their moment and levels are left out. Its PAW file is pslibrary's, regenerated with an added f projector that was set by agreement with VASP.", "The gap in r²SCAN+rVV10 is typically 20 to 30% too narrow, by our tests."], "values": {"filled_shells": {"Ho 5d": {"electrons_per_atom": 1.9, "centre_eV": null, "lower_mark_eV": null, "upper_mark_eV": -1.2}, "Se 4p": {"electrons_per_atom": 5.1, "centre_eV": -1.83, "lower_mark_eV": -3.2, "upper_mark_eV": -0.5}}, "shares_within_0.3_eV_of_the_valence_band_top_percent": {"Se 4p": 89, "Sr 4d": 6, "Ho 5d": 2, "the rest": 2}, "shares_within_0.3_eV_of_the_conduction_band_bottom_percent": {"Ho 5d": 57, "Sr 4d": 31, "Se 4p": 6, "the rest": 6}, "shares_of_the_highest_filled_state_percent": {"Se 4p": 90, "Sr 4d": 7, "Ho 5d": 3, "the rest": 1}, "shares_of_the_lowest_empty_state_percent": {"Ho 5d": 57, "Sr 4d": 35, "Se 4p": 2, "the rest": 6}}, "structure": {"cell": {"a": 17.557, "b": 4.092, "c": 8.598, "beta": 104.15}, "sites": [["Li", "4i", 0.0047, 0, 0.7015], ["Sr", "4i", 0.3658, 0, 0.9342], ["Ho", "4i", 0.3342, 0, 0.4131], ["Se", "2a", 0, 0, 0], ["Se", "2d", 0, 0.5, 0.5], ["Se", "4i", 0.1677, 0, 0.3581], ["Se", "4i", 0.1756, 0, 0.8155]], "relaxed_in": "r²SCAN+rVV10", "starting_structure": "a calculated one from the Open Quantum Materials Database"}, "ground_state": {"method": "r²SCAN+rVV10", "program": "our DFT code", "energy_above_hull_meV_per_atom": 14, "magnetic_order_without_4f_moments": "none"}, "notes_on_the_results": {"notes": ["Part of Ho 5d lies far down, among the s bands, which pull its lower mark down to −11.6 eV, and can pull its centre too, which comes out at −3.25 eV, so neither is given as a value."]}, "run_times": {"this_property": ["Our DFT code, r²SCAN+rVV10 single point with density of states, 2 runs (12 atoms, 147 k-points, 1,372-point k-mesh for the density of states): 94 s to 4.1 min each on 16 vCPUs (Intel Xeon).", "Of these, the runs added for the analysis of the shells (methods run: r²SCAN+rVV10) used 65 vCPU-minutes.", "Of these, the runs added for the analysis of the band edges (methods run: r²SCAN+rVV10) used 25 vCPU-minutes.", "A calculation may also rest on runs that weren't added for it."]}}